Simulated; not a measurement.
{"material": "amorphous Fe₇₂P₁₂B₁₁W₅", "nominal_atomic_percent": {"B": 11.0, "Fe": 72.0, "P": 12.0, "W": 5.0}, "how_its_cells_were_made": "The learned potential PET-OMat-S 1.0 cooled 4 melts of about 100 atoms (starting temperature 2300 to 2600 K) at 63 to 72 K/ps, with its pressure corrected to DFT's, to 45% of their starting temperature, and then to 300 K in a few ps. VASP, in r²SCAN at one k-point, with collinear spin from a ferromagnetic start, then relaxed each glass's atoms and volume at 0 K. So fast a quench leaves more disorder than a real glass has, and the composition may really crystallise or unmix.", "cell": "Number 1 of 4. One cell's values scatter about the glass's.", "atoms_in_the_cell": {"B": 11, "Fe": 70, "P": 11, "W": 5}, "structure": {"method": "A learned potential's quench, relaxed in r²SCAN by VASP.", "cubic_cell_side_angstrom": 10.31, "positions_angstrom": {"B": [[9.14, 1.34, 6.01], [5.31, 4.63, 6.22], [2.39, 2.68, 0.57], [8.24, 5.28, 7.96], [5.61, 3.07, 0.84], [10.27, 0.55, 2.76], [8.25, 8.15, 3.35], [9.97, 8.22, 6.34], [8.41, 6.1, 9.57], [2.5, 0.29, 4.51], [9.68, 2.22, 9.23]], "Fe": [[1.47, 4.01, 6.88], [3.77, 6.21, 6.78], [2.7, 1.54, 6.43], [10.0, 2.09, 1.14], [6.68, 9.61, 3.79], [6.77, 9.99, 9.43], [6.24, 6.22, 7.41], [7.85, 1.56, 7.98], [6.81, 3.77, 7.5], [9.86, 3.63, 4.63], [5.85, 4.58, 2.24], [8.74, 7.26, 7.79], [4.53, 8.8, 0.25], [3.03, 2.44, 8.68], [8.87, 9.75, 7.2], [1.33, 4.04, 1.81], [0.44, 9.79, 1.0], [5.07, 2.31, 6.58], [1.34, 9.52, 5.95], [5.54, 3.57, 4.46], [4.49, 4.25, 8.02], [4.44, 6.41, 9.27], [1.86, 1.45, 2.29], [4.71, 5.83, 4.51], [6.25, 1.97, 2.58], [0.98, 3.65, 9.53], [4.85, 8.62, 8.06], [2.18, 5.92, 0.39], [7.49, 2.33, 5.41], [4.16, 10.01, 5.59], [4.65, 8.16, 3.12], [7.35, 5.2, 5.55], [8.41, 10.18, 1.79], [0.11, 5.84, 8.67], [9.22, 0.25, 9.63], [1.32, 1.15, 9.9], [3.83, 4.18, 0.16], [8.74, 1.84, 3.32], [2.7, 10.08, 8.42], [7.71, 6.26, 1.26], [6.62, 7.42, 9.59], [2.51, 7.65, 8.88], [5.05, 6.58, 1.26], [8.86, 8.18, 10.08], [8.0, 7.7, 5.42], [9.97, 5.66, 0.79], [1.31, 6.92, 6.71], [2.56, 7.95, 1.68], [6.69, 10.28, 6.24], [3.84, 3.06, 2.24], [1.4, 9.41, 3.3], [0.77, 1.46, 4.7], [4.03, 0.12, 2.84], [7.49, 1.88, 0.34], [8.78, 4.0, 9.64], [8.28, 3.81, 1.62], [6.8, 8.36, 1.55], [9.82, 7.99, 2.08], [5.67, 2.42, 9.14], [1.4, 5.35, 4.62], [2.81, 7.5, 4.54], [0.19, 7.62, 4.47], [6.63, 6.8, 3.48], [4.17, 1.38, 0.45], [3.37, 4.02, 5.5], [3.61, 1.97, 4.3], [0.46, 8.86, 8.34], [5.51, 7.95, 5.56], [3.31, 5.53, 2.64], [9.68, 5.8, 6.11]], "P": [[5.65, 1.19, 4.62], [2.66, 10.03, 0.86], [6.04, 0.11, 1.35], [7.63, 3.86, 3.71], [4.78, 0.63, 8.09], [1.11, 6.38, 2.62], [6.97, 8.46, 7.48], [0.76, 7.67, 0.05], [1.85, 3.27, 3.86], [3.09, 8.38, 6.73], [2.49, 5.24, 8.54]], "W": [[0.48, 1.25, 7.55], [9.06, 5.85, 3.43], [9.37, 3.43, 7.15], [6.42, 4.8, 9.87], [9.3, 9.86, 4.58]]}}, "density": {"method": "The volume that VASP's r²SCAN gave after the learned potential's quench.", "known_error": "Against 31 measured amorphous metals it was 3% high on average, and its root-mean-square error in a change was 9%.", "g_per_cm3": 8.01}}